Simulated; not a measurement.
{"formula": "RbLiFeSe2", "space_group": "I-4m2", "property": "band gap", "method": {"name": "HSE06, without phonons or spin–orbit coupling", "program": "dft", "known_error": "In our tests on 44 magnetic insulators of 3d metals, HSE06 missed the measured gap, mostly an edge of absorption, by 0.7 eV on average, and was usually too wide."}, "notes": ["Whether the gap is direct is judged in the zone of the magnetic cell, which is 4 times as large as the crystal's primitive cell and folds its bands.", "HSE06 can open a false gap in a magnetic chalcogenide, pnictide or intermetallic compound of V, Cr, Fe, Co or Ni that is really a metal, or make a real gap far too wide: in one of our tests three times the measured one.", "Excitations within a partly filled d shell can absorb light far below this gap.", "The remaining notes are on the crystal's structure and ground state.", "r²SCAN's large moments can open a gap in a chalcogenide or pnictide of Fe, Co or Ni that is really a metal, as FeSe is, though a real gap may also be over twice as wide.", "r²SCAN can choose the wrong magnetic order, or give one to a crystal that really has none.", "r²SCAN puts the magnetic metals Cr, Fe and Co too low in energy beside many of their compounds, so this crystal's energy above the hull may be too high."], "caution": "The crystal's structure or ground state is in some doubt; see the notes after the results.", "structure": {"cell": {"a": 4.215, "c": 13.798}, "sites": [["Rb", "2a", 0, 0, 0], ["Li", "2c", 0, 0.5, 0.25], ["Fe", "2d", 0, 0.5, 0.75], ["Se", "4e", 0, 0, 0.3478]], "relaxed_in": "r²SCAN", "starting_structure": "a calculated one from the Alexandria database"}, "values": {"band_gap_eV": 2.66, "gap_type": "indirect", "least_direct_gap_eV": 2.83}, "ground_state": {"method": "r²SCAN", "program": "dft", "energy_above_hull_meV_per_atom": 33, "band_gap_eV": 0.68, "magnetic_order": "antiferromagnetic"}, "notes_on_the_results": {"notes": ["The remaining notes are on the crystal's structure and ground state.", "In its magnetic order, a distortion shifts atoms by up to 0.04 Å, which is averaged out in the structure that is given."]}, "run_times": {"this_property": ["HSE06 single point with band energies (20 atoms, 3×3×3 k-mesh, bands at 11 k-points, spin-polarised): 3.7 min on 32 vCPUs (Intel Xeon)."]}}